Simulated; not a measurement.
{"formula": "TlCdAsBr6", "space_group": "P312", "property": "Bader charges", "method": {"name": "r²SCAN+rVV10, with Bader's analysis of the density", "program": "our DFT code", "known_error": "In our tests on over 100 crystals, our DFT code's and VASP's mean charges of an element differed by 0.01 e in the median, and by about 0.3 e at most, in perchlorates, where our DFT code's match a calculation with all the electrons."}, "notes": ["A Bader charge is not an oxidation state: in a salt it's usually smaller, and in an alloy it also counts how the atoms share the space.", "Our own script averages the atoms' charges, and gives any maximum of the density on a bond between two like atoms of a non-metal or metalloid to those atoms.", "The values leave out spin–orbit coupling.", "The remaining notes are on the crystal's structure and ground state.", "Without spin–orbit coupling, the gap in r²SCAN+rVV10 of a halide of Tl or Pb is typically about 10% too narrow.", "With spin–orbit coupling a gap in r²SCAN+rVV10 is usually too narrow, so it needn't be nearer the real one than the gap without."], "values": {"mean_charges_e": {"Tl": 0.72, "Cd": 1.09, "As": 1.07, "Br": -0.48}, "mean_basin_volumes_Å3": {"Tl": 32.4, "Cd": 17.0, "As": 16.0, "Br": 37.7}}, "structure": {"cell": {"a": 6.989, "c": 7.033}, "sites": [["Tl", "1a", 0, 0, 0], ["Cd", "1d", "1/3", "2/3", 0.5], ["As", "1f", "2/3", "1/3", 0.5], ["Br", "6l", 0.3754, 0.0117, 0.7234]], "relaxed_in": "r²SCAN+rVV10", "starting_structure": "a calculated one from the Alexandria database"}, "ground_state": {"method": "r²SCAN+rVV10", "program": "our DFT code", "energy_above_hull_meV_per_atom": 61, "magnetic_order": "none"}, "notes_on_the_results": {"notes": ["The basins leave out 2% of the cell, where the density is under 0.001 electrons per bohr³."]}, "run_times": {"this_property": ["Our DFT code, r²SCAN+rVV10 single point with Bader charges (9 atoms, 150 k-points): 38 s on 4 vCPUs (Intel Xeon)."]}}